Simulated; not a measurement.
{"formula": "SrMgBi2", "space_group": "P4/nmm", "property": "plasma frequency and Fermi velocity", "method": {"name": "r²SCAN+rVV10", "program": "The DFT code and BoltzTraP2 26.3.1", "known_error": "In our tests on 28 metals, its plasma frequencies missed the measured ones by 13% in the median and were mostly too high, most of all in the magnets Fe and FeSn, at 1.7 and 2.6 times the measured."}, "notes": ["BoltzTraP2 interpolated the bands from 10005 irreducible k-points. The sums over the Fermi surface are at 300 K, without spin–orbit coupling. The plasma frequency is Drude's, unscreened. All electrons are taken to have one mean free path λ, which isn't calculated. Correlations that make electrons heavier are left out."], "caution": "Some of these results are doubtful; see the notes after them.", "values": {"plasma_frequency_eV": 4.27, "rms_fermi_velocity_1e5_m_per_s": 8.97, "resistivity_times_mean_free_path_1e-16_ohm_m2": 39.5, "lowest_plasma_frequency_eV": 0.34, "highest_plasma_frequency_eV": 5.22, "resistivity_times_mean_free_path_along_best_axis_1e-16_ohm_m2": 27.1, "resistivity_times_mean_free_path_along_worst_axis_1e-16_ohm_m2": 456}, "structure": {"origin_choice": 2, "cell": {"a": 4.599, "c": 11.947}, "sites": [["Sr", "2c", 0.25, 0.25, 0.2775], ["Mg", "2a", 0.75, 0.25, 0], ["Bi", "2b", 0.75, 0.25, 0.5], ["Bi", "2c", 0.25, 0.25, 0.8438]], "relaxed_in": "r²SCAN+rVV10", "starting_structure": "a calculated one from the Alexandria database"}, "ground_state": {"method": "r²SCAN+rVV10", "program": "dft", "energy_above_hull_meV_per_atom": 11, "magnetic_order": "none"}, "notes_on_the_results": {"notes": ["The plasma frequency is 5.22 eV in the ab plane and 0.34 along c, with a root mean square of 4.27. On their own k-mesh, these sums have 0.27 states per eV and atom at the Fermi level.", "The resistivity times λ is 27.1 × 10⁻¹⁶ Ω m² in the ab plane and 456 along c, with a harmonic mean of 39.5.", "These figures aren't quite converged: between the two densest k-meshes that were used, the lowest, the middle and the highest plasma frequency differ by 0.01, 0.18 and 0.18 eV, and their root mean square by 4%.", "The remaining notes are on the crystal's structure and ground state.", "Spin–orbit coupling takes the ground state's density of states at the Fermi level from 0.23 to 0.31 per eV per atom."]}, "run_times": {"this_property": ["r²SCAN+rVV10 single point with band energies (8 atoms, 196 k-points, bands at 40 k-points): 14 s on 4 vCPUs (AMD EPYC).", "r²SCAN+rVV10 single point with band energies, 16 runs (8 atoms, 196 k-points): from 8 s (bands at 92 k-points) to 56 s (bands at 2,502 k-points) on 16 vCPUs (AMD EPYC), summing to 6.7 min.", "BoltzTraP2, band interpolation and Boltzmann transport, 5 runs (8 atoms, 4 bands): from 5 s (40 irreducible k-points) to 19 s (1,350 irreducible k-points) on 4 vCPUs, summing to 48 s.", "BoltzTraP2, band interpolation and Boltzmann transport, 2 runs (8 atoms, 4 bands): 75 s (3,696 irreducible k-points) and 9.7 min (10,005 irreducible k-points) on 32 vCPUs (AMD EPYC).", "Together these used 7.7 vCPU-hours."]}}